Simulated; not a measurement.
{"formula": "KHg2Br4", "space_group": "P1", "property": "relaxed structure and formation energy", "method": {"name": "r²SCAN+rVV10", "program": "dft"}, "notes": ["DFT took every step of the relaxation. No distortion of lower symmetry was looked for, except any that an order of spins or orbitals brings, so the crystal may be unstable against one.", "The values with spin–orbit coupling rest on a further run, with no atom moved. All the others leave it out.", "The hull is built from a list of measured and predicted phases of these elements, in the same method. Most of those were relaxed by a learned potential and then loosely by DFT, which in a few left the potential's cell as it was.", "A label such as K1 counts that element's sites, in the structure's order.", "The formation energy is relative to bcc K, solid Hg and solid Br₂.", "The gap of a halide in r²SCAN+rVV10 is typically 25 to 35% too narrow, by our tests."], "caution": "Some of these results are doubtful; see the notes after them.", "structure": {"cell": {"a": 7.261, "b": 8.417, "c": 9.471, "alpha": 110.58, "beta": 120.39, "gamma": 86.12}, "sites": [["K", "1a", 0, 0, 0], ["K", "1a", 0.2717, 0.7368, 0.4623], ["Hg", "1a", 0.1558, 0.4537, 0.6777], ["Hg", "1a", 0.4305, 0.2416, 0.7019], ["Hg", "1a", 0.5816, 0.8149, 0.0657], ["Hg", "1a", 0.6041, 0.3582, 0.2175], ["Br", "1a", 0.3054, 0.6662, 0.0938], ["Br", "1a", 0.3942, 0.3208, 0.346], ["Br", "1a", 0.3541, 0.0441, 0.896], ["Br", "1a", 0.6523, 0.6548, 0.8096], ["Br", "1a", 0.6695, 0.0429, 0.6274], ["Br", "1a", 0.8312, 0.4139, 0.1086], ["Br", "1a", 0.9283, 0.0241, 0.3306], ["Br", "1a", 0.9136, 0.6685, 0.5718]], "relaxed_in": "r²SCAN+rVV10", "before_relaxation": {"source": "a calculated one from the Alexandria database", "space_group": "P1", "cell": {"a": 7.28, "b": 9.15, "c": 10.04, "alpha": 116.47, "beta": 110.19, "gamma": 91.41}, "sites": [["K", "1a", 0, 0, 0], ["K", "1a", 0.3004, 0.737, 0.5372], ["Hg", "1a", 0.1985, 0.3629, 0.63], ["Hg", "1a", 0.4699, 0.1848, 0.6574], ["Hg", "1a", 0.5387, 0.7782, 0.1022], ["Hg", "1a", 0.5905, 0.3177, 0.2064], ["Br", "1a", 0.2652, 0.8121, 0.2095], ["Br", "1a", 0.3104, 0.3521, 0.3245], ["Br", "1a", 0.3564, 0.0824, 0.8904], ["Br", "1a", 0.6318, 0.6727, 0.8566], ["Br", "1a", 0.7407, 0.0138, 0.6565], ["Br", "1a", 0.7876, 0.5724, 0.2212], ["Br", "1a", 0.8089, 0.1071, 0.2895], ["Br", "1a", 0.9888, 0.5843, 0.6516]]}}, "values": {"formation_energy_eV_per_atom": -0.906, "energy_above_hull_meV_per_atom": 46, "cohesive_energy_eV_per_atom": 2.1, "band_gap_eV": 2.59, "gap_is_direct": false, "least_direct_gap_eV": 2.61, "density_g_per_cm3": 5.45, "volume_Å3_per_atom": 33.07, "magnetic_order": "none", "formation_energy_with_spin_orbit_eV_per_atom": -0.903, "band_gap_with_spin_orbit_eV": 2.57, "least_direct_gap_with_spin_orbit_eV": 2.57, "dimensions_of_bonding": 3, "is_polar": true, "nearest_neighbours_Å": {"Hg–Br": 2.47, "K–Br": 3.25}, "neighbours": {"K1": "8 Br at 3.25 to 3.79 Å [1 more Br at 4.30 Å]", "K2": "8 Br at 3.32 to 3.76 Å [1 more Br at 4.28 Å]", "Hg1": "2 Br at 2.54 and 3.30 Å and 1 Hg at 2.56 Å [1 more Br at 3.49 Å]", "Hg2": "3 Br (1 at 2.51, 1 at 3.12 and 1 at 3.27 Å) and 1 Hg at 2.56 Å [HgBr₃, with angles of 77, 90 and 96°; 3 more Br at 3.51 to 3.54 Å]", "Hg3": "4 Br (1 at 2.60, 2 at 2.61 and 1 at 2.85 Å) [HgBr₄, with angles of 90 to 125°]", "Hg4": "5 Br (2 at 2.47 to 2.48 and 3 at 2.99 to 3.41 Å, the nearest two 176° apart) [1 more Br at 3.64 Å]", "Br1": "3 Hg (1 at 2.60, 1 at 3.30 and 1 at 3.41 Å) and 2 K at 3.46 and 3.54 Å", "Br2, Br4, Br5 and Br7": "1 Hg at 2.47 to 2.61 Å and 2 K at 3.25 to 3.48 Å", "Br3": "3 Hg (1 at 2.85, 1 at 2.99 and 1 at 3.12 Å) and 2 K at 3.27 and 3.76 Å", "Br6 and Br8": "2 Hg (1 at 2.48 to 2.54 and 1 at 3.18 to 3.27 Å) and 2 K at 3.39 to 3.79 Å"}, "shortest_distances_of_other_pairs_Å": {"K–Hg": 3.91}, "lowest_mixture_of_other_formulas": [{"formula": "KHgBr3", "space_group": "Pnma", "share_of_atoms": 0.714, "formation_energy_eV_per_atom": -1.136, "structure_is_by_analogy": true}, {"formula": "HgBr", "space_group": "I4/mmm", "share_of_atoms": 0.286, "formation_energy_eV_per_atom": -0.492, "structure_is_from": "the Materials Project"}], "energy_above_that_mixture_meV_per_atom": 46}, "notes_on_the_results": {"notes": ["The crystal's relaxation moved far from the starting structure.", "Through its 2 to 5 Br, each Hg shares an edge with 0 to 1 Hg, and corners with 1 to 4 Hg (Hg–Br–Hg 78 to 135°). That count leaves out K.", "Started from a learned potential's guess instead, DFT relaxes the crystal into another form, which isn't clearly lower.", "Another structure of this formula, one from Alexandria in space group P1 too but with its atoms arranged differently, lies 11 meV per atom above the crystal.", "No moments survive from a start with parallel spins.", "The band gap is indirect, from the zone-boundary point k = (0, 0.5, 0) to a point near k = (−0.12, 0.37, 0.1). At their nearest, the two edges' k-points lie 0.14 Å⁻¹ apart. The least direct gap lies at a point near k = (−0.11, 0.39, 0.13). Here k is in the reciprocal axes of the conventional cell."], "on_the_method": {"known_error": "On compounds with a large volume per atom in our tests, it missed measured formation enthalpies by 0.06 eV per atom and volumes by 1.7% on average. Its competing phases and elements may have used any of our builds. Put on one zero, their energies agreed within 0.13 meV per atom in nine of ten, but about one magnetic run in fifty ended in another state."}}, "run_times": {"relaxation_and_ground_state": ["The learned potential PET-MAD, first guess at the structure, which DFT may not use (14 atoms): 24 s on 4 vCPUs (Intel Xeon).", "r²SCAN+rVV10 single point, 4 runs (14 atoms): from 25 s to 34 s (both of those: 24 k-points, spin-polarised) on 16 vCPUs (Intel Xeon), summing to 1.9 min.", "r²SCAN+rVV10 single point (14 atoms, 18 k-points): 22 s on 4 vCPUs (Intel Xeon).", "r²SCAN+rVV10 relaxation, 5 runs (14 atoms): from 8 s (24 k-points, 2 steps) to 71 s (36 k-points, 10 steps) on 16 vCPUs, summing to 3.1 min.", "r²SCAN+rVV10 single point with band energies, 3 runs (14 atoms, 36 k-points): from 22 s (bands at 60 k-points) to 31 s (bands at 93 k-points) on 16 vCPUs (Intel Xeon), summing to 76 s.", "r²SCAN+rVV10+SOC single point with band energies (14 atoms, 18 k-points, bands at 15 k-points): 68 s on 16 vCPUs (Intel Xeon).", "Together these used 2.0 vCPU-hours."]}}